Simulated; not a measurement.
{"formula": "Sr6SnO8", "space_group": "Fm-3m", "property": "point defect", "of": {"defect": "Cl on O's site", "site": ["O", "24e", 0.2105, 0, 0]}, "method": {"name": "HSE06 supercell at one k-point, with the atoms held where r²SCAN left them after a search in PBEsol, and corrected for its size", "program": "VASP 6.6.1, with our DFT code for the band gap and the permittivities, and pydefect 0.10.1 for the correction"}, "notes": ["Charges from +1 to −1 were calculated, in a supercell of 60 atoms whose images lie 10.1 Å apart. There, at one mean-value k-point, away from Γ, VASP relaxed twelve defect structures with PBEsol, and then, with r²SCAN, the best at each charge that the defect held. A relaxation stops, often at its first step in the second functional, once it is predicted to gain under 4 meV more in the first or 8 meV in the second, and that gain is counted. One that runs out of steps may have up to 50 meV left. The size correction (after Kumagai and Oba) uses a static permittivity of 12.1. Of two sites it is on the one that is lowest at a charge of +1, by 1.44 eV in PBEsol. Its other charges were started only there, and on another site its levels may differ.", "VASP then ran HSE06 on four of the defect's structures and on the perfect cell, with the atoms held. Those are the states that were stable in r²SCAN or might become so, and the hybrid hasn't tested any other charge. The valence-band top is the perfect cell's highest level, moved by r²SCAN's step from its k-point to the true top, and the gap of 4.0 eV is HSE06's by our DFT code. These values leave out spin–orbit coupling, which hardly changes the ground state's gap.", "Only the nearest neighbours are listed, so longer bonds may be left out.", "The remaining notes are on the crystal's structure and ground state.", "The gap in r²SCAN is typically 20 to 30% too narrow, by our tests."], "caution": "Some of these results are doubtful; see the notes after them.", "structure": {"cell": {"a": 10.135}, "sites": [["Sr", "24d", 0, 0.25, 0.25], ["Sn", "4a", 0, 0, 0], ["O", "8c", 0.25, 0.25, 0.25], ["O", "24e", 0.2105, 0, 0]], "relaxed_in": "r²SCAN", "starting_structure": "a calculated one, made by putting other elements into a structure from the Materials Project or the Crystallography Open Database and relaxing it with the learned potential PET-OMat"}, "values": {"host_band_gap_eV": 3.97, "stable_charges": null, "transition_levels": [{"charges": "+1/-1", "above_valence_band_eV": null, "below_conduction_band_eV": null}]}, "ground_state": {"method": "r²SCAN", "program": "our DFT code", "energy_above_hull_meV_per_atom": 31, "magnetic_order": "none"}, "notes_on_the_results": {"notes": ["As the Fermi level rises through the gap, the defect's charge seems to go from +1 to −1. (+1/−1) isn't settled: at a charge of 0, the study in r²SCAN, with self-interaction taken out, traps its electron, and the hybrid binds it less than that study does, and by under 0.6 eV if at all, on a structure from that study. Whatever that state's energy, the charges +1 and −1 cross 3.41 eV above the valence-band top and 0.55 eV below the conduction-band bottom, so the donor level is at least that deep. The charge of −1 may not be stable at all, since the state at a charge of 0 may lie lower.", "Counting from the valence-band top, the study from r²SCAN's energies, in the same gap, has (+1/0) at 2.94 eV; (0/−1) unsettled at 3.74 eV. That study's energy at a charge of 0 isn't plain r²SCAN's, whose self-interaction tends to spread a carrier. The trapped electron's energy is taken from its orbital, as calculated in the same structure without that carrier. Not all of that study's levels are settled.", "At a charge of +1, it has 4 Sr at 2.91 Å and 4 O at 3.32 Å, where O had 1 Sn at 2.13 Å and 4 Sr at 2.57 Å (of which 1 Sn is now 3.88 Å away), and lies 1.5 Å off the site. At a charge of −1, it has 8 Sr at 3.06 to 3.66 Å and 4 O at 3.17 Å, where O had 1 Sn at 2.13 Å and 4 Sr at 2.57 Å (of which 1 Sn is now 3.95 Å away), and lies 1.9 Å off the site.", "With self-interaction taken out, the study in r²SCAN traps an electron 1.03 eV from the conduction-band bottom, at a charge of 0. Methods can differ by half an eV or more on such a carrier, even on one structure.", "These further numbers aren't settled. A state at a charge of 0 isn't counted, since a carrier is bound less than in r²SCAN with its self-interaction taken out. If it is counted, then by HSE06's own states, at +1, 0 and −1, the metastable (+1/0) lies 0.42 eV below the conduction-band bottom.", "HSE06 often makes so wide a gap too narrow, by a few tenths of an eV or, in the widest, by over 2 eV, so levels may lie further from one edge or both than is given, and one just inside the true gap may be missed."], "on_the_method": {"known_error": "Twenty donors' levels were 0.13 eV from measured ones on average, but the eight deeper than 0.1 eV were 0.3 off and the worst 1.2."}}, "run_times": {"this_property": ["Our DFT code, r²SCAN single point (15 atoms, 4×4×4 k-mesh): 11 s on 4 vCPUs (Intel Xeon 6975P-C).", "Our DFT code, HSE06 single point (15 atoms, 4×4×4 k-mesh): 19 s on 16 vCPUs (Intel Xeon 6975P-C).", "Our DFT code, r²SCAN single point with band energies (15 atoms, 4×4×4 k-mesh, bands at 4 k-points): 7 s on 4 vCPUs (Intel Xeon Platinum 8488C).", "Our DFT code, r²SCAN DFPT Γ-point phonons, permittivity and Born charges with their ground state (15 atoms, 4×4×4 k-mesh, further k-points of its own for the field's response): 35 s on 16 vCPUs (AMD EPYC).", "pydefect, finite-size charge corrections, 17 runs: 2 to 4 s each on 4 vCPUs, summing to 50 s.", "Its runs, timed or not, include those on the perfect crystal, and the semilocal search for the defect's structures."]}}